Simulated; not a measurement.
{"material": "MgNiGe", "structure_type": "space group Pnma", "space_group": "Pnma (62)", "method": "Plane-wave PAW DFT, on a perfect, fully ordered crystal. r²SCAN, PBEsol and RPBE each relaxed it at 0 K within its space group, and searched its primitive cell for a lower electronic or magnetic state. Each keeps its own lattice. The main method is r²SCAN, whose lattice and moments any further method takes, with no such search. Spin–orbit coupling is left out unless it's named. Each film or square line is a flawless single crystal at 295 K, with the bulk's bands, and with walls that are assumed to scatter every electron diffusely. Grain boundaries, liners, surface states and confinement are left out, so the narrowest widths only show that model's limit. It's solved in the relaxation-time approximation, in which each state takes the transport time of the nearest patch of the Fermi surface in the bulk's full Boltzmann solution for scattering by phonons. A mean is over 192 evenly spread orientations, as for long grains in series.", "lab_check": "This model passed its lab check on elemental metals' films. With diffuse faces the main method differed from 16 measured rises in resistivity of thin single-crystal films, of 6 elemental metals and nearly all from one laboratory, by 39% on average (12 too low), where our limit for passing is 50%, and gave about half of the one magnet's. It differed from 12 less certain values by a factor of 1.5 on average. An earlier study of this model missed a stricter limit on more films. Lines are unchecked. No compound has a firm check.", "conventional_cell_by_method": {"r²SCAN": {"a_A": 6.4509, "b_A": 4.0431, "c_A": 6.8792}, "PBEsol": {"a_A": 6.4298, "b_A": 4.049, "c_A": 6.8455}, "RPBE": {"a_A": 6.565, "b_A": 4.1354, "c_A": 7.0132}}, "primitive_cell_in_r²SCAN": {"vectors_A": [[6.4509, 0.0, 0.0], [0.0, 4.0431, 0.0], [0.0, 0.0, 6.8792]], "fractional_sites": [["Mg", 0.0035, 0.25, 0.1885], ["Mg", 0.4965, 0.75, 0.6885], ["Mg", 0.9965, 0.75, 0.8115], ["Mg", 0.5035, 0.25, 0.3115], ["Ni", 0.3465, 0.25, 0.9446], ["Ni", 0.1535, 0.75, 0.4446], ["Ni", 0.6535, 0.75, 0.0554], ["Ni", 0.8465, 0.25, 0.5554], ["Ge", 0.2095, 0.25, 0.6177], ["Ge", 0.2905, 0.75, 0.1177], ["Ge", 0.7905, 0.75, 0.3823], ["Ge", 0.7095, 0.25, 0.8823]]}, "largest_difference_from_a_fuller_solution_on_the_Cartesian_axes_at_5_to_20_nm_percent": {"r²SCAN": 0.8, "PBEsol": 0.8, "RPBE": 0.9}, "widths_nm": [2, 3, 4, 5, 7, 10, 15, 20, 30, 50], "mean_resistivity_uohm_cm": {"r²SCAN": {"bulk": 20.2, "film": [57.9, 46.7, 40.7, 36.9, 32.4, 28.8, 25.9, 24.4, 22.9, 21.8], "line": [102.0, 75.3, 61.9, 53.7, 44.3, 37.0, 31.3, 28.4, 25.5, 23.3]}, "PBEsol": {"bulk": 19.1, "film": [55.9, 45.0, 39.1, 35.4, 31.0, 27.5, 24.7, 23.2, 21.8, 20.6], "line": [99.0, 73.2, 60.0, 52.0, 42.7, 35.6, 30.0, 27.2, 24.4, 22.2]}, "RPBE": {"bulk": 22.0, "film": [60.5, 48.9, 42.8, 38.9, 34.3, 30.6, 27.7, 26.2, 24.7, 23.6], "line": [104.0, 77.7, 64.1, 55.8, 46.2, 38.9, 33.1, 30.2, 27.3, 25.1]}}, "least_and_most_of_the_orientations_tried_in_r²SCAN_uohm_cm": {"film": {"5 nm": [20.3, 60.0], "10 nm": [16.4, 45.6], "20 nm": [14.4, 37.9]}, "line": {"5 nm": [30.3, 81.4], "10 nm": [21.4, 56.3], "20 nm": [16.9, 43.4]}}, "by_top_face_in_r²SCAN_uohm_cm": {"(001), with the current along [010]": {"film": {"5 nm": 22.4, "10 nm": 17.8, "20 nm": 15.2}, "line": {"5 nm": 30.3, "10 nm": 21.4, "20 nm": 16.9}}, "(001), with the current at right angles to [010]": {"film": {"5 nm": 47.4, "10 nm": 40.2, "20 nm": 35.8}, "line": {"5 nm": 80.1, "10 nm": 55.4, "20 nm": 42.8}}, "(100), with the current along [010]": {"film": {"5 nm": 20.3, "10 nm": 16.4, "20 nm": 14.4}, "line": {"5 nm": 30.3, "10 nm": 21.4, "20 nm": 16.9}}, "(100), with the current at right angles to [010]": {"film": {"5 nm": 30.6, "10 nm": 23.7, "20 nm": 20.2}, "line": {"5 nm": 45.1, "10 nm": 31.2, "20 nm": 23.9}}, "(010), with the current along [100]": {"film": {"5 nm": 57.6, "10 nm": 44.9, "20 nm": 37.7}, "line": {"5 nm": 80.1, "10 nm": 55.4, "20 nm": 42.8}}, "(010), with the current at right angles to [100]": {"film": {"5 nm": 30.3, "10 nm": 24.4, "20 nm": 20.9}, "line": {"5 nm": 45.1, "10 nm": 31.1, "20 nm": 23.9}}, "(110), with the current along [001]": {"film": {"5 nm": 31.8, "10 nm": 24.7, "20 nm": 20.9}, "line": {"5 nm": 45.4, "10 nm": 31.3, "20 nm": 24.0}}, "(110), with the current at right angles to [001]": {"film": {"5 nm": 47.3, "10 nm": 36.8, "20 nm": 31.1}, "line": {"5 nm": 60.9, "10 nm": 44.2, "20 nm": 35.1}}, "(101), with the current along [010]": {"film": {"5 nm": 21.6, "10 nm": 17.2, "20 nm": 14.8}, "line": {"5 nm": 30.4, "10 nm": 21.5, "20 nm": 16.9}}, "(101), with the current at right angles to [010]": {"film": {"5 nm": 46.8, "10 nm": 35.1, "20 nm": 29.0}, "line": {"5 nm": 69.4, "10 nm": 46.1, "20 nm": 34.3}}, "(011), with the current along [100]": {"film": {"5 nm": 60.0, "10 nm": 45.6, "20 nm": 37.9}, "line": {"5 nm": 81.4, "10 nm": 56.3, "20 nm": 43.4}}, "(011), with the current at right angles to [100]": {"film": {"5 nm": 35.2, "10 nm": 25.7, "20 nm": 20.6}, "line": {"5 nm": 45.6, "10 nm": 30.7, "20 nm": 23.0}}, "(111), with the current along [1-10]": {"film": {"5 nm": 46.7, "10 nm": 36.6, "20 nm": 31.0}, "line": {"5 nm": 61.2, "10 nm": 44.4, "20 nm": 35.2}}, "(111), with the current at right angles to [1-10]": {"film": {"5 nm": 35.7, "10 nm": 26.6, "20 nm": 21.7}, "line": {"5 nm": 47.8, "10 nm": 32.6, "20 nm": 24.7}}}, "mean_resistivity_of_a_10_nm_line": {"range_across_methods_as_percent_of_their_mean": 8.8, "over_copper's_in_the_same_functional": {"r²SCAN": 4.56, "PBEsol": 4.43, "RPBE": 4.48}}, "mean_resistivity_of_a_5_nm_line": {"range_across_methods_as_percent_of_their_mean": 7.1, "over_copper's_in_the_same_functional": {"r²SCAN": 3.7, "PBEsol": 3.62, "RPBE": 3.62}}, "run_times": ["r²SCAN relaxation of the crystal, with a search for lower electronic states, in the DFT code (12 atoms): 495 s on 32 vCPUs (AMD EPYC).", "PBEsol relaxation of the crystal, with a search for lower electronic states, in the DFT code (12 atoms): 139 s on 32 vCPUs (AMD EPYC 9755).", "RPBE relaxation of the crystal, with a search for lower electronic states, in the DFT code (12 atoms): 102 s on 32 vCPUs (AMD EPYC).", "r²SCAN phonons and phonon-limited resistivity, in the DFT code (12 atoms): 2,089 s on 32 vCPUs (AMD EPYC).", "PBEsol phonons and phonon-limited resistivity, in the DFT code (12 atoms): 93 s on one H100.", "RPBE phonons and phonon-limited resistivity, in the DFT code (12 atoms): 121 s on one H100."]}